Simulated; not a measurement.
{"case": "Al in place of Si at the interface of SiO₂ on Si(001), abrupt model", "method": "The results below are calculated by density functional theory, and not measured. Each follows the name of its functional. The learned potential PET-MAD relaxed 287 starting structures. From its lowest and displacements of the best, r²SCAN in our DFT code (PAW, 500 eV, Gaussian smearing of 0.1 eV) relaxed 32 to 0.02 eV/Å on a shifted 3×3 k-mesh, and gave the listed sites' values on 6×6. The slab has a dipole correction. Its two ends are held, at the distance that PET-MAD's relaxation or else the clean cell gave, unless r²SCAN's stress across it was over 0.3 GPa and so reset that. HSE06, also in our DFT code, ran on the whole cell at r²SCAN's structures. Its value is its difference from r²SCAN on 3×3, added to r²SCAN's. Taking that on 2×2 instead moves the energies and shifts that are given by up to 0.03 eV. For the lower density, only each region's lowest site, and any undistorted rival of a distorted one, were relaxed again by r²SCAN in a wider cell, with spin where they had it and values on 2×2. The meshes leave a change of under about 0.03 eV between the densities unresolved. A site has spin only where a moment is given. Nothing has spin–orbit coupling.", "check_against_measurements": "This method failed its check against measurements: at Si/SiO₂, r²SCAN missed six segregation energies from silicon's interior by 0.46 eV (root mean square), binding all five donors and acceptors 0.4 to 0.5 eV too weakly, and HSE06 did no better. Four energies that involve the oxide's interior put the dopant 2.5 to 4.6 eV too high there, and five potential steps missed measured changes in the band offset, mostly at unknown densities of dopant, by 1.06 eV, against 0.64 eV for guessing no change. No measurement tested the offsets themselves, which site is lowest, or any interface but SiO₂ on Si and on SiC.", "numerical_checks": "In 13 cases at insulators, r²SCAN single points in VASP came within 0.06 eV of our DFT code's for one segregation energy each and any shift, and a finer k-mesh moved those by up to 0.03 eV. A longer search found one lower site for that energy, of N by 0.18 eV, and a form of Se in Si that only a dense sheet can take.", "limits": "This is one ordered interface at 0 K, with one dopant atom in each cell. It has no steps, dislocations, vacancies, clusters or second phases, which can dominate a real sample, and nothing tests whether so much of the dopant would dissolve.", "interface": "Calculated figures here are r²SCAN's, unless another method is named. The slab has 29 Å of Si(001), at r²SCAN's lattice constant (a = 5.444 Å), under 15 Å of SiO₂. The oxide is one small network of SiO₄ tetrahedra, of about 2.2 g/cm³ on average, which stands in for the glass but repeats with the cell. The middle of its widest cage is about 2.9 Å from the nearest atom. No bond dangles, and hydrogen closes both outer faces. The cell has four Si atoms that bond both to O and to the semiconductor, with which they are counted. They lie in one plane, and each has two O neighbours. Two O atoms each bridge two of them. It is from 288 networks that were annealed by switching bonds under a model of springs. Of the denser ones with this bonding, the learned potential PET-MAD picked and annealed four of low energy, and r²SCAN's energies chose among those. A real interface has many local structures, and this is only one. It was relaxed in r²SCAN with its top free, and its outer atoms at both ends are held from then on. Two dozen coolings of 3 ps with PET-MAD, which began at 700 to 1900 K, reached no lower structure (by more than 0.015 eV, once r²SCAN had relaxed the nearest).", "definitions": "The segregation energy is that of the cell with Al on the lowest site found at the interface, less that with it on the lowest found in one side's interior, both in place of Si. It is negative where the dopant prefers the interface, which reaches from about 3.9 Å under the boundary to 4.3 Å over it. The boundary is the height at which Si, below, meets SiO₂. The energies in sites count from that lowest site at the interface. Every cell is neutral and has one dopant, so in an interior too the dopants form a sheet. Its carriers can pass to the other side, 1 to 2 nm away, so that reference isn't a bulk crystal's at a set Fermi level. The shift, or potential step, is the rise that the dopant gives to the bands of SiO₂ against those of Si, from the electrostatic potential at each side's deep atoms. Al was also tried in place of O or as an interstitial, with DFT only where the potential put that near the lowest. Sites that replace different atoms are compared at the chemical potentials that the crystals Si and SiO₂ set, which is the oxygen-poor limit, with silica or germania in the quartz form.", "warnings": ["Some of these results are doubtful; see the notes after them."], "dopant_density_in_1e14_per_cm2": 1.69, "segregation_energy_eV": {"from the interior of Si": {"r2SCAN": -1.18, "HSE06": -1.17}, "from the interior of SiO₂": {"r2SCAN": null, "HSE06": null}}, "potential_step_eV": {"r2SCAN": 0.62, "HSE06": 0.58}, "lowest_site_at_the_interface": {"relaxed_in": "r2SCAN", "place": "the first atomic layer of Si", "sort": "in place of Si", "height_over_the_boundary_A": -0.3, "neighbours": "2 O at 1.71 Å and 2 Si at 2.53 to 2.55 Å", "replaces_atom": 2}, "partition_energy_eV": {"inside SiO₂ less inside Si": {"r2SCAN": null, "HSE06": null}}, "at_a_lower_density_in_r2SCAN": {"dopant_density_in_1e14_per_cm2": 0.42, "segregation_energy_eV": {"from the interior of Si": -1.15, "from the interior of SiO₂": null}, "potential_step_eV": 0.23, "neighbours_at_the_interface": "2 O at 1.72 to 1.73 Å and 2 Si at 2.48 to 2.50 Å"}, "sites": [{"relaxed_in": "r2SCAN", "place": "the interior of Si", "sort": "in place of Si", "height_over_the_boundary_A": -12.7, "neighbours": "4 Si at 2.42 Å", "replaces_atom": 40, "counts_as_the_interface": false, "energy_eV": {"r2SCAN": 1.18, "HSE06": 1.17}}, {"relaxed_in": "r2SCAN", "place": "the sixth atomic layer of Si", "sort": "in place of Si", "height_over_the_boundary_A": -7.3, "neighbours": "4 Si at 2.41 to 2.43 Å", "replaces_atom": 21, "counts_as_the_interface": false, "energy_eV": {"r2SCAN": 1.13}}, {"relaxed_in": "r2SCAN", "place": "the third atomic layer of Si", "sort": "in place of Si", "height_over_the_boundary_A": -3.1, "neighbours": "4 Si at 2.41 to 2.48 Å", "replaces_atom": 11, "counts_as_the_interface": true, "energy_eV": {"r2SCAN": 1.1}, "potential_step_eV": {"r2SCAN": 0.3}}, {"relaxed_in": "r2SCAN", "place": "the first atomic layer of Si", "sort": "in place of Si", "height_over_the_boundary_A": -0.4, "neighbours": "2 O at 1.68 to 1.71 Å and 2 Si at 2.51 to 2.52 Å", "replaces_atom": 3, "counts_as_the_interface": true, "energy_eV": {"r2SCAN": 0.25}, "potential_step_eV": {"r2SCAN": 0.63}}, {"relaxed_in": "r2SCAN", "place": "the first atomic layer of Si", "sort": "in place of Si", "height_over_the_boundary_A": -0.3, "neighbours": "2 O at 1.69 to 1.71 Å and 2 Si at 2.53 to 2.55 Å", "replaces_atom": 1, "counts_as_the_interface": true, "energy_eV": {"r2SCAN": 0.15}, "potential_step_eV": {"r2SCAN": 0.62}}, {"relaxed_in": "r2SCAN", "place": "the first atomic layer of Si", "sort": "in place of Si", "height_over_the_boundary_A": -0.3, "neighbours": "2 O at 1.71 Å and 2 Si at 2.53 to 2.55 Å", "replaces_atom": 2, "counts_as_the_interface": true, "energy_eV": {"r2SCAN": 0.0, "HSE06": 0.0}, "potential_step_eV": {"r2SCAN": 0.62, "HSE06": 0.58}}, {"relaxed_in": "r2SCAN", "place": "the first atomic layer of Si", "sort": "in place of Si", "height_over_the_boundary_A": -0.2, "neighbours": "2 O at 1.71 Å and 2 Si at 2.54 Å", "replaces_atom": 4, "counts_as_the_interface": true, "energy_eV": {"r2SCAN": 0.02, "HSE06": 0.05}, "potential_step_eV": {"r2SCAN": 0.63, "HSE06": 0.59}}, {"relaxed_in": "r2SCAN", "place": "the interior of SiO₂", "sort": "in place of Si", "height_over_the_boundary_A": 6.8, "neighbours": "4 O at 1.71 to 1.74 Å", "replaces_atom": 97, "moment_muB": {"r2SCAN": 0.5}, "counts_as_the_interface": false, "energy_eV": {"r2SCAN": 1.96}, "raises_the_upper_ends_levels_against_the_lowers_by_eV": {"r2SCAN": 2.82}}], "change_in_an_electrons_potential_energy": {"about": "In r²SCAN, with the dopant on that lowest site: the median over the other atoms in slices of 4 Å, against the deep atoms of Si.", "height_over_the_boundary_A": [-29, -26, -22, -18, -14, -10, -6, -2, 3, 7, 10, 14], "eV": [0.0, 0.0, 0.0, 0.0, 0.01, 0.03, 0.08, 0.21, 0.62, 0.62, 0.62, 0.61]}, "why_null": ["For r²SCAN's segregation energy from SiO₂, HSE06's segregation energy from SiO₂, r²SCAN's partition energy, HSE06's partition energy and the lower density's energy from SiO₂: inside SiO₂ the dopant trades charge with Si, so that its energy there is largely that of charging the slab, and depends on its depth."], "structures": {"about": "Cartesian positions in Å, both relaxed in r²SCAN. The doped one has the lowest site at the interface, and began from PET-MAD's relaxed structure. Atoms count from 1.", "cell": [[7.6995, 0.0, 0.0], [0.0, 7.6995, 0.0], [0.0, 0.0, 59.0747]], "boundary_z": 36.48, "held_atoms": [81, 82, 83, 84, 85, 86, 87, 88, 89, 90, 91, 92, 93, 94, 95, 96, 103, 106, 109, 113, 117, 118, 119, 120, 122, 126, 132, 148, 150, 155], "clean": ["Si 3.843 2.349 35.931", "Si 3.910 5.507 36.017", "Si 7.666 1.525 35.892", "Si 0.000 6.081 36.007", "Si 5.747 1.912 34.605", "Si 5.798 5.778 34.652", "Si 1.916 1.953 34.639", "Si 1.952 5.795 34.719", "Si 5.817 3.858 33.279", "Si 5.726 7.686 33.264", "Si 1.970 0.003 33.310", "Si 1.887 3.890 33.304", "Si 3.845 3.860 31.965", "Si 3.836 7.684 31.887", "Si 0.009 0.011 31.967", "Si 0.009 3.881 31.897", "Si 3.846 1.942 30.580", "Si 3.842 5.756 30.556", "Si 0.011 1.927 30.582", "Si 0.001 5.809 30.562", "Si 5.778 1.935 29.223", "Si 5.774 5.785 29.205", "Si 1.927 1.933 29.210", "Si 1.921 5.780 29.196", "Si 5.781 3.855 27.851", "Si 5.770 0.014 27.851", "Si 1.930 0.010 27.845", "Si 1.918 3.853 27.842", "Si 3.852 3.856 26.491", "Si 3.852 0.011 26.482", "Si 7.698 0.009 26.491", "Si 7.697 3.853 26.480", "Si 3.851 1.935 25.123", "Si 3.852 5.781 25.127", "Si 7.698 1.928 25.121", "Si 7.698 5.783 25.127", "Si 5.774 1.931 23.760", "Si 5.775 5.781 23.764", "Si 1.925 1.932 23.763", "Si 1.925 5.781 23.766", "Si 5.775 3.856 22.401", "Si 5.774 0.005 22.401", "Si 1.926 0.005 22.403", "Si 1.924 3.857 22.403", "Si 3.849 3.856 21.041", "Si 3.849 0.005 21.039", "Si 0.000 0.005 21.041", "Si 0.000 3.856 21.040", "Si 3.850 1.930 19.680", "Si 3.849 5.779 19.678", "Si 0.000 1.930 19.680", "Si 0.000 5.780 19.679", "Si 5.775 1.929 18.319", "Si 5.775 5.779 18.318", "Si 1.925 1.929 18.318", "Si 1.925 5.779 18.317", "Si 5.775 3.854 16.957", "Si 5.775 0.004 16.957", "Si 1.925 0.004 16.957", "Si 1.925 3.854 16.956", "Si 3.850 3.853 15.596", "Si 3.850 0.003 15.595", "Si 0.000 0.003 15.596", "Si 0.000 3.853 15.595", "Si 3.850 1.928 14.234", "Si 3.850 5.777 14.235", "Si 0.000 1.928 14.234", "Si 0.000 5.778 14.234", "Si 5.775 1.927 12.873", "Si 5.775 5.777 12.874", "Si 1.925 1.927 12.873", "Si 1.925 5.777 12.874", "Si 5.775 3.852 11.513", "Si 5.775 0.002 11.513", "Si 1.925 0.002 11.513", "Si 1.925 3.852 11.513", "Si 3.850 3.850 10.153", "Si 3.850 0.000 10.153", "Si 7.700 0.000 10.153", "Si 7.700 3.850 10.153", "Si 3.850 1.925 8.796", "Si 3.850 5.775 8.796", "Si 0.000 1.925 8.796", "Si 0.000 5.775 8.796", "Si 5.775 1.925 7.435", "Si 5.775 5.775 7.435", "Si 1.925 1.925 7.435", "Si 1.925 5.775 7.435", "H 5.775 0.771 6.500", "H 5.775 3.079 6.500", "H 5.775 6.929 6.500", "H 5.775 4.621 6.500", "H 1.925 3.079 6.500", "H 1.925 0.771 6.500", "H 1.925 4.621 6.500", "H 1.925 6.929 6.500", "Si 2.503 0.457 43.244", "Si 2.191 3.413 42.902", "Si 4.037 0.150 38.207", "Si 5.508 4.362 40.157", "Si 4.369 4.125 49.252", "Si 5.080 4.545 43.106", "Si 2.013 3.015 51.055", "Si 2.470 4.147 39.978", "Si 6.377 7.444 40.085", "Si 1.561 7.623 50.669", "Si 7.018 1.248 45.543", "Si 1.193 6.640 45.684", "Si 6.255 0.644 50.595", "Si 7.571 4.039 44.654", "Si 5.582 0.017 43.004", "Si 5.006 1.425 47.889", "Si 6.701 3.592 51.201", "Si 0.070 3.739 38.158", "Si 3.050 6.673 48.126", "Si 1.749 7.223 40.291", "H 6.533 4.315 52.465", "H 2.274 3.100 52.499", "H 2.160 6.969 51.837", "H 5.153 7.504 51.079", "O 2.300 6.230 46.774", "O 3.147 3.852 50.273", "O 1.985 6.841 49.324", "O 1.953 0.068 41.785", "O 5.694 1.403 46.439", "O 6.261 2.039 51.434", "O 0.322 0.186 46.231", "O 2.261 3.235 41.296", "O 6.003 3.924 44.262", "O 5.458 6.111 43.092", "O 6.636 3.599 39.301", "O 7.649 7.562 50.820", "O 7.560 2.498 37.176", "O 2.856 0.152 39.306", "O 0.103 2.668 45.480", "O 6.081 0.992 49.020", "O 3.902 3.915 36.449", "O 7.693 7.671 36.447", "O 3.782 0.385 47.885", "O 0.258 7.572 39.765", "O 0.201 5.372 45.500", "O 6.602 0.662 44.080", "O 5.896 5.915 40.153", "O 3.508 4.247 43.390", "O 1.961 5.629 40.343", "O 6.090 0.429 41.524", "O 5.486 3.861 41.692", "O 0.554 3.650 50.724", "O 3.995 6.453 37.362", "O 2.066 1.465 50.578", "O 1.931 7.089 44.309", "O 3.784 1.404 37.243", "O 7.637 5.158 37.368", "O 4.124 5.525 48.493", "O 5.765 4.254 50.058", "O 0.829 4.162 43.343", "O 5.475 0.402 38.914", "O 4.458 2.914 48.187", "O 4.105 0.566 43.270", "O 1.557 3.595 38.774", "O 2.056 1.963 43.591", "O 4.027 4.136 39.540"], "doped": ["Si 3.851 2.241 35.832", "Al 3.918 5.473 36.112", "Si 7.687 1.513 35.770", "Si 0.014 6.073 35.865", "Si 5.760 1.867 34.476", "Si 5.808 5.773 34.463", "Si 1.932 1.902 34.494", "Si 1.959 5.788 34.513", "Si 5.824 3.823 33.155", "Si 5.764 7.672 33.096", "Si 1.960 -0.015 33.129", "Si 1.898 3.851 33.169", "Si 3.857 3.833 31.813", "Si 3.853 7.668 31.728", "Si 0.020 -0.005 31.762", "Si 0.015 3.845 31.747", "Si 3.858 1.923 30.416", "Si 3.855 5.732 30.405", "Si 0.017 1.916 30.398", "Si 0.010 5.772 30.401", "Si 5.782 1.918 29.047", "Si 5.781 5.758 29.041", "Si 1.942 1.917 29.039", "Si 1.934 5.754 29.036", "Si 5.786 3.837 27.677", "Si 5.779 -0.010 27.687", "Si 1.939 -0.013 27.683", "Si 1.932 3.835 27.671", "Si 3.860 3.839 26.315", "Si 3.859 -0.010 26.317", "Si 7.708 -0.011 26.326", "Si 7.707 3.836 26.312", "Si 3.858 1.914 24.954", "Si 3.859 5.765 24.954", "Si 7.706 1.910 24.955", "Si 7.707 5.766 24.957", "Si 5.782 1.914 23.592", "Si 5.783 5.766 23.592", "Si 1.932 1.914 23.593", "Si 1.932 5.766 23.594", "Si 5.782 3.841 22.230", "Si 5.781 -0.010 22.228", "Si 1.932 -0.009 22.229", "Si 1.931 3.841 22.231", "Si 3.856 3.842 20.869", "Si 3.856 -0.008 20.866", "Si 0.007 -0.008 20.866", "Si 0.007 3.842 20.867", "Si 3.855 1.918 19.505", "Si 3.855 5.766 19.504", "Si 0.006 1.918 19.504", "Si 0.005 5.767 19.504", "Si 5.780 1.919 18.142", "Si 5.780 5.768 18.141", "Si 1.930 1.919 18.141", "Si 1.930 5.768 18.141", "Si 5.779 3.844 16.778", "Si 5.779 -0.006 16.779", "Si 1.929 -0.006 16.779", "Si 1.929 3.844 16.778", "Si 3.854 3.845 15.416", "Si 3.854 -0.004 15.416", "Si 0.004 -0.004 15.416", "Si 0.004 3.845 15.416", "Si 3.853 1.921 14.053", "Si 3.853 5.771 14.053", "Si 0.003 1.921 14.053", "Si 0.003 5.771 14.053", "Si 5.777 1.922 12.691", "Si 5.777 5.772 12.691", "Si 1.927 1.922 12.691", "Si 1.927 5.772 12.691", "Si 5.776 3.848 11.329", "Si 5.776 -0.002 11.329", "Si 1.927 -0.002 11.329", "Si 1.926 3.848 11.329", "Si 3.851 3.850 9.968", "Si 3.851 0.000 9.968", "Si 7.701 0.000 9.968", "Si 7.701 3.850 9.968", "Si 3.850 1.925 8.608", "Si 3.850 5.775 8.608", "Si 0.000 1.925 8.608", "Si 0.000 5.775 8.608", "Si 5.775 1.925 7.247", "Si 5.775 5.775 7.247", "Si 1.925 1.925 7.247", "Si 1.925 5.775 7.247", "H 5.775 0.771 6.312", "H 5.775 3.079 6.312", "H 5.775 6.929 6.312", "H 5.775 4.621 6.312", "H 1.925 3.079 6.312", "H 1.925 0.771 6.312", "H 1.925 4.621 6.312", "H 1.925 6.929 6.312", "Si 2.504 0.420 43.208", "Si 2.248 3.406 42.829", "Si 4.047 0.163 38.238", "Si 5.538 4.376 40.057", "Si 4.368 4.124 49.251", "Si 5.165 4.509 43.018", "Si 2.013 3.015 51.055", "Si 2.498 4.157 39.891", "Si 6.391 7.467 40.048", "Si 1.561 7.623 50.669", "Si 7.020 1.235 45.532", "Si 1.183 6.621 45.678", "Si 6.255 0.644 50.595", "Si 7.623 4.002 44.612", "Si 5.617 -0.025 42.973", "Si 5.009 1.426 47.884", "Si 6.701 3.592 51.201", "Si 0.109 3.734 38.038", "Si 3.051 6.671 48.118", "Si 1.762 7.248 40.251", "H 6.533 4.315 52.465", "H 2.274 3.100 52.499", "H 2.160 6.969 51.837", "H 5.153 7.504 51.079", "O 2.289 6.220 46.774", "O 3.147 3.852 50.273", "O 1.992 6.849 49.321", "O 1.885 0.012 41.782", "O 5.708 1.437 46.438", "O 6.261 2.039 51.434", "O 0.289 0.147 46.230", "O 2.249 3.263 41.217", "O 6.069 3.853 44.172", "O 5.569 6.066 43.054", "O 6.659 3.644 39.162", "O 7.649 7.562 50.820", "O 7.616 2.479 37.060", "O 2.867 0.290 39.344", "O 0.150 2.630 45.440", "O 6.078 0.989 49.019", "O 3.913 3.771 36.309", "O 7.706 7.651 36.308", "O 3.792 0.376 47.859", "O 0.269 7.562 39.698", "O 0.213 5.337 45.473", "O 6.582 0.652 44.077", "O 5.874 5.943 40.062", "O 3.586 4.226 43.281", "O 2.038 5.662 40.218", "O 6.153 0.412 41.513", "O 5.577 3.861 41.589", "O 0.554 3.650 50.724", "O 4.024 6.425 37.528", "O 2.066 1.465 50.578", "O 1.923 7.102 44.315", "O 3.777 1.294 37.129", "O 7.683 5.129 37.195", "O 4.123 5.522 48.489", "O 5.765 4.254 50.058", "O 0.907 4.158 43.326", "O 5.484 0.505 38.930", "O 4.451 2.910 48.191", "O 4.107 0.449 43.189", "O 1.583 3.616 38.679", "O 2.132 1.955 43.515", "O 4.057 4.086 39.473"]}, "notes_on_the_results": {"warnings": ["The doped cell has a partly filled band. So its step includes the band bending in Si by any carriers that balance the dopant's charge, and isn't a change in the band offset."]}, "run_times": ["r²SCAN relaxation in our DFT code, 35 runs (162 to 163 atoms): 82 to 1,750 s each on 16 vCPUs (AMD EPYC, Intel Xeon).", "search of the dopant's sites with the learned potential PET-MAD (162 atoms): 536 s on 16 vCPUs (Intel Xeon).", "r²SCAN single point in our DFT code, 20 runs (2 to 162 atoms): 4 to 277 s each on 16 vCPUs (AMD EPYC).", "r²SCAN single point in our DFT code, 8 runs (162 to 648 atoms): 123 to 499 s each on 32 vCPUs (AMD EPYC).", "HSE06 single point in our DFT code, 4 runs (162 atoms): 147 to 182 s each on 32 vCPUs (AMD EPYC).", "HSE06 single point in our DFT code, 4 runs (162 atoms): 93 to 115 s each on 16 vCPUs (AMD EPYC).", "r²SCAN relaxation in our DFT code, 3 runs (648 atoms): 198 to 2,207 s each on 60 vCPUs (AMD EPYC, Intel Xeon).", "r²SCAN band edges of a bulk crystal in our DFT code, 2 runs (2 atoms): 4 to 5 s each on 16 vCPUs (AMD EPYC).", "HSE06 band edges of a bulk crystal in our DFT code (2 atoms): 6 s on 16 vCPUs (AMD EPYC)."]}